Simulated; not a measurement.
{"material": "amorphous Al₅₅Hf₄₅ oxynitride with 20% N", "family": "amorphous high-κ oxides", "design": {"base": "Al", "second": "Hf", "second_percent": 45, "third": null, "third_percent": 0, "fourth": null, "fourth_percent": 0, "nitrogen": 20}, "nominal_atomic_percent": {"Al": 21.42, "Hf": 17.52, "N": 12.21, "O": 48.85}, "method": "One cell of this glass, which learned potentials quenched from the melt and DFT then relaxed. One cell's values scatter about the glass's. Springs kept the hot anions from pairing. So fast a quench leaves more disorder than a real glass has, and the composition may really crystallise or unmix. VASP then calculated the cells in r²SCAN+rVV10 at one k-point, without spin. A cell counts as relaxed if no force is over 0.15 eV/Å. A learned potential proposes how the ions follow a strain or a field, and directions in which it slides are pinned. That can leave one cell's modulus a fifth too high. The moduli are Voigt's averages, an upper bound. Neighbours are counted within 1.32 times the cation's usual distance to its three nearest anions, and their means are over the cations. The mean bond length averages each kind of bond's median. The formation energy is from the elements' crystals and molecules, whose runs had their own cutoff and k-meshes, with no correction. The electrons' responses are plain r²SCAN's. The spectrum is of independent electrons on a finer mesh, with the empty bands raised by HSE06's shift. Tauc's line is fitted where α is 30,000 to 200,000 per cm, and no gap is given where it ends well below the cells' lowest transitions. The index is at 633 nm, from ε∞ in a finite field, with that spectrum's dispersion.", "check_against_measurements": {"summary": "Against measurements on dense films and bulk glasses of oxides and oxynitrides, this method's mean error, and its root-mean-square error in a change, were: density 1% low and 5% (45 cases); Young's modulus 18% low and 21% (29 cases); index 1% high and 3% (34 cases); dielectric constant κ 3% low and 37% (76 cases); Tauc gap 13% low and 23% (31 cases, and 1 with no value). Over amorphous materials of all sorts, they were 1% high and 2% for 50 bond lengths, and 1% high and 13% for 53 coordination numbers. No formation energy or thermal conductivity was compared.", "properties": {"density": {"bar": "met", "least_change_taken_as_resolved": "12%"}, "Young's modulus": {"bar": "missed, with an error in a change of 21% (23% among films), against a bar of 11% and 64% for predicting no change", "least_change_taken_as_resolved": "26%"}, "refractive index": {"bar": "missed, with an error in a change of 4.1% among films, against a bar of 3.5% and 19% for predicting no change", "least_change_taken_as_resolved": "7%"}, "dielectric constant κ": {"bar": "missed, with an error in a change of 37% (45% among films), against a bar of 15% and 90% for predicting no change", "least_change_taken_as_resolved": "57%"}, "Tauc gap": {"bar": "missed, with an error in a change of 23%, against a bar of 9% and 39% for predicting no change", "least_change_taken_as_resolved": "26%"}, "mean bond length": {"bar": "missed, with an error in a change of 2.7% among films, against a bar of 2% and 22% for predicting no change", "least_change_taken_as_resolved": "4%"}, "mean coordination number": {"bar": "missed, with an error in a change of 13% (15% among films), against a bar of 10% and 69% for predicting no change", "least_change_taken_as_resolved": "17%"}}}, "atoms_in_the_cell": {"Al": 22, "Hf": 17, "N": 12, "O": 49}, "density_g_per_cm3": 6.434, "youngs_modulus_gpa": 155.668, "mean_coordination": 5.077, "mean_bond_length_angstrom": 1.984, "formation_energy_ev_per_atom": -3.015, "bulk_modulus_gpa": 123.616, "shear_modulus_gpa": 60.331, "failures": [], "structure_from_the_learned_potential": {"cubic_cell_side_angstrom": 10.596, "positions_angstrom": {"Al": [[7.323, 6.059, 5.633], [2.151, 3.638, 2.923], [5.979, 8.369, 9.519], [3.624, 9.163, 5.106], [1.667, 6.598, 4.269], [6.611, 9.248, 4.17], [10.042, 3.91, 8.111], [8.99, 2.559, 0.173], [5.43, 6.611, 2.679], [8.373, 6.638, 8.527], [9.074, 3.609, 5.643], [5.339, 6.17, 8.039], [8.179, 3.626, 3.201], [9.965, 8.682, 3.902], [1.329, 1.919, 9.889], [0.755, 7.686, 1.274], [3.07, 1.28, 3.795], [10.492, 1.217, 4.354], [7.363, 1.318, 4.384], [5.002, 0.944, 6.179], [5.142, 3.791, 3.047], [4.197, 2.662, 1.024]], "Hf": [[6.866, 0.19, 1.104], [3.86, 5.671, 5.509], [3.639, 5.789, 0.148], [4.593, 0.535, 9.629], [6.772, 4.503, 0.21], [8.3, 8.974, 6.504], [3.713, 8.93, 2.001], [0.124, 7.233, 7.171], [0.63, 5.058, 10.534], [3.591, 3.331, 8.55], [1.343, 0.056, 7.613], [0.14, 10.571, 1.343], [7.259, 1.792, 7.851], [8.39, 7.35, 1.208], [8.922, 10.02, 9.455], [3.297, 8.409, 8.376], [1.837, 2.887, 6.013]], "N": [[9.05, 2.332, 4.261], [8.846, 0.787, 0.769], [6.586, 1.736, 5.972], [10.461, 3.188, 9.787], [4.944, 4.391, 1.221], [2.316, 4.846, 4.24], [4.527, 7.248, 9.714], [3.738, 2.599, 2.782], [1.884, 2.126, 7.932], [9.107, 8.322, 8.402], [10.058, 8.515, 5.703], [3.277, 2.133, 10.182]], "O": [[2.429, 4.781, 9.38], [4.961, 1.686, 7.949], [7.578, 3.007, 9.712], [8.417, 3.739, 1.448], [8.597, 0.264, 7.593], [8.526, 8.319, 2.929], [1.15, 1.542, 1.053], [3.499, 1.574, 5.461], [0.609, 0.991, 5.939], [6.698, 7.31, 8.248], [0.099, 3.897, 6.383], [6.91, 6.11, 1.86], [7.077, 7.786, 5.244], [2.844, 9.634, 6.582], [0.211, 0.339, 9.386], [5.541, 8.345, 3.041], [5.226, 9.888, 5.371], [6.602, 2.898, 3.353], [8.639, 6.2, 6.808], [8.231, 4.834, 4.586], [3.39, 4.065, 6.652], [1.819, 9.181, 1.383], [7.293, 8.8, 0.14], [5.222, 4.694, 9.136], [1.495, 6.492, 6.02], [10.095, 6.27, 1.141], [8.534, 3.329, 7.32], [2.813, 10.306, 9.131], [9.999, 8.755, 0.575], [0.652, 7.559, 3.172], [3.862, 6.921, 1.864], [5.191, 5.363, 3.912], [1.413, 2.159, 3.861], [5.852, 5.455, 6.43], [6.617, 0.206, 3.07], [1.275, 8.467, 8.212], [6.904, 0.341, 9.463], [10.487, 10.352, 3.352], [3.956, 6.934, 7.128], [10.199, 5.641, 8.649], [7.882, 6.006, 10.103], [1.797, 6.795, 0.16], [7.978, 10.232, 4.947], [3.206, 10.142, 3.594], [3.262, 7.547, 4.462], [1.726, 4.317, 1.397], [5.64, 1.684, 0.663], [5.093, 9.476, 8.432], [4.877, 9.795, 0.658]]}}, "structure_relaxed_by_dft": {"cubic_cell_side_angstrom": 10.573, "positions_angstrom": {"Al": [[7.284, 6.045, 5.621], [2.149, 3.637, 2.887], [5.969, 8.36, 9.499], [3.614, 9.154, 5.113], [1.666, 6.597, 4.236], [6.61, 9.226, 4.164], [10.023, 3.891, 8.084], [8.972, 2.547, 0.179], [5.422, 6.586, 2.681], [8.356, 6.629, 8.502], [9.048, 3.612, 5.629], [5.315, 6.178, 8.046], [8.156, 3.63, 3.194], [9.938, 8.679, 3.879], [1.336, 1.917, 9.854], [0.763, 7.68, 1.244], [3.056, 1.279, 3.79], [10.468, 1.208, 4.336], [7.355, 1.326, 4.38], [4.987, 0.938, 6.177], [5.128, 3.782, 3.061], [4.2, 2.651, 1.026]], "Hf": [[6.847, 0.167, 1.114], [3.821, 5.674, 5.527], [3.619, 5.735, 0.165], [4.576, 0.524, 9.618], [6.757, 4.495, 0.2], [8.28, 8.954, 6.499], [3.713, 8.886, 2.032], [0.129, 7.183, 7.124], [0.634, 5.06, 10.48], [3.582, 3.315, 8.517], [1.316, 0.029, 7.601], [0.178, 10.558, 1.304], [7.245, 1.782, 7.847], [8.383, 7.325, 1.207], [8.899, 9.99, 9.45], [3.254, 8.373, 8.424], [1.82, 2.868, 5.985]], "N": [[9.036, 2.339, 4.247], [8.821, 0.774, 0.773], [6.573, 1.734, 5.97], [10.438, 3.183, 9.759], [4.943, 4.373, 1.234], [2.302, 4.851, 4.2], [4.542, 7.198, 9.703], [3.73, 2.592, 2.781], [1.863, 2.117, 7.915], [9.098, 8.309, 8.381], [10.037, 8.477, 5.679], [3.266, 2.133, 10.166]], "O": [[2.417, 4.778, 9.324], [4.95, 1.683, 7.942], [7.562, 2.986, 9.69], [8.398, 3.73, 1.444], [8.609, 0.271, 7.591], [8.484, 8.306, 2.926], [1.127, 1.605, 1.063], [3.49, 1.568, 5.457], [0.606, 0.973, 5.919], [6.691, 7.312, 8.218], [0.097, 3.911, 6.362], [6.89, 6.087, 1.841], [7.053, 7.771, 5.238], [2.832, 9.615, 6.592], [0.233, 0.313, 9.423], [5.546, 8.321, 3.029], [5.22, 9.865, 5.361], [6.587, 2.888, 3.36], [8.618, 6.192, 6.786], [8.193, 4.833, 4.576], [3.367, 4.05, 6.63], [1.832, 9.17, 1.364], [7.279, 8.773, 0.15], [5.209, 4.668, 9.117], [1.553, 6.485, 6.001], [10.096, 6.253, 1.139], [8.515, 3.311, 7.301], [2.783, 10.282, 9.127], [9.967, 8.732, 0.581], [0.652, 7.561, 3.143], [3.857, 6.885, 1.86], [5.175, 5.354, 3.925], [1.406, 2.165, 3.855], [5.819, 5.454, 6.438], [6.601, 0.214, 3.079], [1.244, 8.443, 8.178], [6.869, 0.307, 9.438], [10.466, 10.336, 3.318], [3.935, 6.944, 7.131], [10.187, 5.63, 8.62], [7.881, 5.994, 10.072], [1.801, 6.816, 0.1], [7.982, 10.213, 4.938], [3.195, 10.12, 3.599], [3.262, 7.556, 4.426], [1.821, 4.363, 1.344], [5.625, 1.661, 0.659], [5.047, 9.441, 8.421], [4.852, 9.757, 0.669]]}}, "run_times": ["melt and quench on the learned potential PET-MAD-S 1.6 (with VASP's single points, to correct its pressure), 6 runs (98 to 103 atoms): 3,057 to 12,203 s each on 4 vCPUs (AMD EPYC, Intel Xeon).", "r²SCAN+rVV10 relaxation in VASP, 6 runs (98 to 103 atoms): 220 to 1,729 s each on 16 vCPUs (AMD EPYC, Intel Xeon).", "r²SCAN response to a field in VASP, 4 runs (98 to 100 atoms): 705 to 1,611 s each on 16 vCPUs (AMD EPYC, Intel Xeon).", "r²SCAN+rVV10 force constants in VASP, 4 runs (98 to 100 atoms): 471 to 1,119 s each on 16 vCPUs (AMD EPYC).", "r²SCAN+rVV10 elastic constants in VASP, 6 runs (98 to 103 atoms): 749 to 2,364 s each on 16 vCPUs (AMD EPYC, Intel Xeon).", "HSE06 levels in VASP, 4 runs (98 to 100 atoms): 196 to 283 s each on 16 vCPUs (AMD EPYC, Intel Xeon).", "r²SCAN optical spectrum in VASP, 4 runs (98 to 100 atoms): 471 to 690 s each on 16 vCPUs (AMD EPYC, Intel Xeon)."]}